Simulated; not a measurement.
{"step": "MoOI* → MoO* + I*", "face": "Mo(321)", "about": "Part of a network of reactions for the thermal atomic layer deposition of Mo on itself. The slab was cut from the crystal at rev-vdW-DF2's lattice (a = 3.149 Å), and is 8.2 Å thick, with its lowest 45% of atoms held. It has narrow (110) terraces, between close-packed steps. In rev-vdW-DF2's tests of this slab with Cl, CO and an adatom, a finer k-mesh than the energies' moved an energy of adsorption by up to 0.02 eV (0.9%), a wider cell (where the site was the same) by 0.010 eV (0.5%), and more held layers by 0.007 eV (0.4%), where the percentages are of those energies' mean size.", "method": "Plane-wave PAW DFT in our DFT code. rev-vdW-DF2 made the structures and vibrations, from starts that learned potentials proposed, and r²SCAN+rVV10, optB88-vdW and RPBE are single points on those structures. optB88-vdW is close kin to rev-vdW-DF2, so their agreement shows little, and RPBE has no dispersion, so it binds large fragments too weakly. A star marks what is adsorbed. Each fragment is alone in its cell on a clean face, where a film that grows is crowded and rough. Energies are electronic, with no zero-point energy unless they say so. The slab is Mo66, with its lowest 30 atoms held, in a cell of 1.11 nm² by 25 Å, with a dipole correction. Its k-mesh is 2×2 shifted for structures and 3×3 for energies, which are extrapolated from a Gaussian smearing of 0.2 eV. Each energy had a search for lower electronic states. rev-vdW-DF2's also tested for a magnet, and the other methods have spin only where it found one. Wavenumbers are with the slab held still, so by the reduced mass the stretch of a bond to one of its atoms is too low, by up to about half where that atom is much the lighter. Reactants and products are each at their lowest found, and apart, from runs that aren't among those timed here. Atoms count as bonded within 1.22 times the sum of their covalent radii plus 0.1 Å, and hollows of different stacking aren't told apart.", "search": "The learned potential PET-MAD began 18 scans and 40 guesses with the bonds half made, and refined the lowest, which it also tried at 24 other places. Another learned potential climbed from 32 copies of the lowest tops. DFT tried 2 of the lowest paths, and a lower one may exist. Moves between sites and conformers are taken to be faster than the step. One calculator jumped between all these structures, which is the likely cause of any warning on its trajectory's energy.", "known_errors": ["Against 15 barriers of small molecules on Ru, Rh, Ir and NiAl, derived from measurements (three are those of functionals that match molecular beams, one of them RPBE), the mean absolute error was 0.41 eV (46% of the mean size) in rev-vdW-DF2, 0.50 (55%) in r²SCAN+rVV10, 0.35 (39%) in optB88-vdW and 0.16 (18%) in RPBE. On average rev-vdW-DF2 put the 7 from the gas 0.56 eV (77%) too low, the 5 splittings on the surface 0.29 eV (31%) too low and the 3 recombinations 0.28 eV (22%) too high. In rev-vdW-DF2, 29 differences between them of over 0.2 eV (0.87 on average) were 58% off, and 86% had the right sign. So rev-vdW-DF2 missed our pass mark (0.2 eV and 25%, with differences under 50% off and 85% right in sign). RPBE met it. Trends between faces are barely tested. No measured case had a halogen, a precursor or a large ligand, or was on Mo or a silicide.", "In all 26 whole reactions that were checked against tabulated enthalpies (of metal halides, carbonyls and RuO₄), all four methods put the way from the gaseous precursor to the film too far uphill, by a mean 1.6 to 1.9 eV a molecule (47% to 57% of the mean size). Their spread doesn't show this error, and how it's shared among the steps is unknown.", "A random 162 steps were searched again on PET-MAD alone, about three times as hard and from another seed. In rev-vdW-DF2 its top was over 0.1 eV lower (about 14% of a typical barrier) in 24, and that much higher in 11. Only 10 of the lower ones were converged saddles that lead to the products, and those were at most 0.5 eV lower.", "As a test of the program alone, VASP made r²SCAN+rVV10 single points on the same structures for 1099 steps of smaller fragments without spin. Its barriers differed from our DFT code's by a mean 0.004 eV (0.6% of their mean size), and by at most 0.03."], "outcome": "The top is a saddle that was converged on DFT's forces, with a negative curvature along its mode. DFT relaxations from its two sides gave the structures before and after it. Those could stop at 0.05 eV/Å, so either may be a shelf and no true minimum. The Mo–I distance is already 3.52 Å in the minimum before this saddle, which is past what counts as a bond. ", "top_above_the_reactants_eV": {"rev-vdW-DF2": 0.11, "r²SCAN+rVV10": 0.14, "optB88-vdW": 0.08, "RPBE": 0.06, "range": "0.08 eV, of values near zero (0.06 eV without RPBE)"}, "reaction_energy_eV": {"rev-vdW-DF2": -0.04, "r²SCAN+rVV10": -0.05, "optB88-vdW": -0.04, "RPBE": -0.08, "range": "0.04 eV, of values near zero (0.01 eV without RPBE)", "signs": "agree"}, "rates": {"about": "By transition-state theory, at kT/h over the highest in free energy of the top and the two sides, with no tunnelling, diffusion or count of equivalent paths. Where two fragments meet, a constant is per site, and is to be multiplied by both coverages. The adsorbate's atoms vibrate harmonically on a rigid slab, with imaginary modes and those under 50 cm⁻¹ raised to that, which understates the entropy of what is loosely bound.", "°C": [200, 300, 400], "forward": {"rev-vdW-DF2_zero_point_change_to_the_top_eV": 0.0, "rev-vdW-DF2_prefactor_over_the_top_at_300_°C_per_s": "8.8e+11", "log10_rate_constant_per_s": {"rev-vdW-DF2": [10.7, 11.0, 11.1], "r²SCAN+rVV10": [10.5, 10.7, 10.9], "optB88-vdW": [11.0, 11.2, 11.3], "RPBE": [11.3, 11.5, 11.5], "range": [0.8, 0.8, 0.6], "range_without_RPBE": [0.5, 0.5, 0.4]}}, "backward": {"rev-vdW-DF2_zero_point_change_to_the_top_eV": 0.0, "rev-vdW-DF2_prefactor_over_the_top_at_300_°C_per_s": "1.3e+12", "log10_rate_constant_per_s": {"rev-vdW-DF2": [10.5, 10.8, 11.0], "r²SCAN+rVV10": [10.2, 10.5, 10.7], "optB88-vdW": [10.8, 11.0, 11.2], "RPBE": [10.7, 10.9, 11.1], "range": [0.6, 0.5, 0.5], "range_without_RPBE": [0.6, 0.5, 0.5]}}}, "in_rev-vdW-DF2": {"apart": {"MoOI*": "Mo to 6 Mo; I to 3 Mo; O to 2 Mo", "MoO*": "Mo to 6 Mo; O to 2 Mo", "I*": "I to 3 Mo"}, "along_the_path": {"before": {"eV_against_the_top_on_the_structures_mesh": -0.05, "parting_Mo1–I2_Å": 3.52, "bonded": "Mo to 6 Mo; I to 3 Mo; O to 2 Mo"}, "top": {"eV_against_the_top_on_the_structures_mesh": 0.0, "parting_Mo1–I2_Å": 4.13, "bonded": "Mo to 6 Mo; I to 3 Mo; O to 2 Mo"}, "after": {"eV_against_the_top_on_the_structures_mesh": -0.12, "parting_Mo1–I2_Å": 5.11, "bonded": "Mo to 6 Mo; I to 2 Mo; O to 2 Mo"}}, "at_the_top": {"bonds_to_the_slab_Å": {"Mo1–Mo(s)": [2.38, 2.59, 2.78, 2.88, 2.98, 3.04], "I2–Mo(s)": [2.81, 2.82, 3.4], "O3–Mo(s)": [2.02, 2.07]}, "own_bonds_Å": {"Mo1–O3": 2.06}, "bader_charge_e": -1.22, "bader_charges_e": {"Mo1": 0.31, "I2": -0.43, "O3": -1.1}, "work_function_eV": {"clean": 4.45, "with_it": 4.51}, "d_band_centre_of_the_bonded_atoms_when_clean_eV": -0.18, "largest_move_of_a_slab_atom_Å": 0.13, "wavenumbers_cm-1": "27i 69 106 120 132 201 304 362 499", "structure_Å": "Mo1 0.00 0.00 0.69; I2 3.49 1.50 2.31; O3 -1.48 -1.20 1.46; Mo(s) -0.88 0.12 -1.52; Mo(s) 1.17 -1.77 -1.41; Mo(s) 0.09 2.53 -0.69; Mo(s) 2.10 0.67 -0.68; Mo(s) -0.82 -2.58 0.07; Mo(s) -2.90 -0.68 0.12; Mo(s) 3.04 3.12 0.05; Mo(s) 5.12 1.09 0.05"}}, "run_times": ["a search for a fragment's poses with the learned potential PET-MAD (69 atoms): 559 s on 16 vCPUs (Intel Xeon).", "a search for a step's saddles with the learned potential PET-MAD (69 atoms): 372 s on 16 vCPUs (AMD EPYC).", "rev-vdW-DF2 search for a saddle and its ends in our DFT code, with the learned potential PET-MAD choosing the steps, 3 runs (69 atoms): 426 to 1,236 s each on 16 vCPUs (AMD EPYC, Intel Xeon).", "rev-vdW-DF2 relaxation of a slab in our DFT code (66 atoms): 29 s on 16 vCPUs (AMD EPYC).", "rev-vdW-DF2 single point on a slab in our DFT code, with a search for lower electronic states, 3 runs (66 to 69 atoms): 16 to 331 s each on 16 vCPUs (AMD EPYC).", "r²SCAN+rVV10 single point on a slab in our DFT code, with a search for lower electronic states, 2 runs (66 to 69 atoms): 117 to 310 s each on 16 vCPUs (AMD EPYC).", "optB88-vdW single point on a slab in our DFT code, with a search for lower electronic states, 2 runs (66 to 69 atoms): 36 to 48 s each on 16 vCPUs (AMD EPYC).", "RPBE single point on a slab in our DFT code, with a search for lower electronic states, 2 runs (66 to 69 atoms): 34 to 39 s each on 16 vCPUs (AMD EPYC).", "searches for saddles and their ends with a learned potential, and not DFT (69 atoms): 22 s on one shared H100.", "rev-vdW-DF2 force constants of an adsorbate by finite differences in our DFT code (69 atoms): 390 s on 16 vCPUs (Intel Xeon)."]}